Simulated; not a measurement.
{"formula": "LaPS", "space_group": "Pnma", "property": "point defect", "of": {"defect": "Se on S's site", "site": ["S", "4c", 0.0144, 0.25, 0.311]}, "method": {"name": "r²SCAN supercell at one k-point, searched from several starting structures in PBEsol, corrected for its size, and set against HSE06's band edges", "program": "VASP 6.6.1, with our DFT code for the band edges and the permittivity, and pydefect 0.10.1 for the correction", "known_error": "This sort of defect wasn't checked systematically, but donors' levels deeper than 0.1 eV were 0.4 eV from measured ones on average, and anion vacancies' 0.6 eV; formation energies were 0.5 eV off for Schottky and Frenkel pairs, nearly all in halides, and a like calculation of neutral oxygen vacancies was 0.8 eV off."}, "notes": ["An electron that might trap itself beside it wasn't sought. Only the nearest neighbours are listed, so longer bonds may be left out."], "caution": "Some of these results are doubtful; see the notes after them.", "structure": {"cell": {"a": 5.737, "b": 5.636, "c": 17.342}, "sites": [["La", "4c", 0.0163, 0.25, 0.1374], ["La", "4c", 0.483, 0.25, 0.8504], ["P", "8d", 0.1879, 0.0497, 0.503], ["S", "4c", 0.0144, 0.25, 0.311], ["S", "4c", 0.4876, 0.25, 0.6801]], "relaxed_in": "r²SCAN", "starting_structure": "a calculated one from the Materials Project"}, "values": {"stable_charges": null, "transition_levels": null, "formation_energy_with_fermi_level_at_valence_band_top_eV": null, "formation_energy_with_fermi_level_in_mid_gap_eV": null}, "ground_state": {"method": "r²SCAN", "program": "our DFT code", "energy_above_hull_meV_per_atom": 0, "magnetic_order": "none"}, "notes_on_the_results": {"notes": ["Charges from +2 to −2 were calculated, in a supercell of 96 atoms whose images lie 11.5 Å apart. There, at one mean-value k-point, away from Γ, VASP relaxed 16 defect structures with PBEsol, and then, with r²SCAN, the best at each charge that the defect held. A relaxation stops, often at its first step in the second functional, once it is predicted to gain under 4 meV more in the first or 8 meV in the second, and that gain is counted. One that runs out of steps may have up to 50 meV left. The size correction (after Kumagai and Oba) uses a static permittivity of 16.2 to 17.2 by axis. Of two sites it is on the one that is lowest at a charge of 0, by 0.08 eV in PBEsol. Its other charges were started only there, and on another site its levels may differ.", "The band edges are HSE06's, by our DFT code, 0.7 eV apart. Aligned by the mean electrostatic potential, HSE06's valence-band top lies 0.26 eV below r²SCAN's, and its conduction-band bottom 0.01 eV below r²SCAN's, whose gap is 0.49 eV with the supercell's settings. Unless it is said below, a deep level stays put while those edges move, so its depth changes by that edge's shift.", "The defect's levels aren't settled, since the search for a trapped hole found only one that is spread over many atoms, whose depth this method can't give.", "What follows is what came out all the same, and none of it is settled. The states that are counted give no level in the gap.", "At a charge of 0, it has 5 La at 2.95 to 3.07 Å and 2 S at 3.56 Å, where S had 5 La at 2.90 to 3.02 Å and 2 S at 3.56 Å.", "Formation energy, not settled: 0.02 eV with the Fermi level in mid-gap (0.02 eV at the valence-band top and 0.02 eV at the conduction-band bottom), under the conditions of growth that favour the defect most, with chemical potentials, counted from the elements at 0 K, of −1.70 eV for Se and −2.06 eV for S, in equilibrium with solid LaPSe (structure by analogy).", "Much of the conduction-band bottom lies on La, whose 4f levels r²SCAN misplaces, so the defect's levels are less sure than usual. Not every starting structure settled in the search for a distortion that traps a hole at a charge of 0, so a lower state at a charge of +1 may have been missed.", "The remaining notes are on the crystal's structure and ground state.", "Learned potentials relaxed some other structures of this formula and put them higher, and DFT didn't calculate them, so one may still be lower.", "In r²SCAN, a gap as narrow as this crystal's is often half the real one, or less."]}, "run_times": {"this_property": ["Our DFT code, r²SCAN single point (24 atoms, 18 k-points): 19 s on 4 vCPUs (AMD EPYC).", "Our DFT code, HSE06 single point with band energies (24 atoms, 18 k-points, bands at 5 k-points): 3.4 min on 32 vCPUs (AMD EPYC).", "Our DFT code, r²SCAN single point with band energies (24 atoms, 36 k-points, bands at 4 k-points): 34 s on 4 vCPUs (AMD EPYC).", "Our DFT code, r²SCAN DFPT Γ-point phonons, permittivity and Born charges with their ground state (24 atoms, 50 k-points, further k-points of its own for the field's response): 3.5 min on 16 vCPUs (AMD EPYC).", "pydefect, finite-size charge corrections, 25 runs: 2 to 5 s each on 4 vCPUs, summing to 79 s.", "Its runs, timed or not, include those on the perfect crystal, and any on an element, but not those behind its hull of competing phases."]}}